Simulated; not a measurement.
{"formula": "Hf2FeGe", "space_group": "P2_1/m", "property": "magnetocrystalline anisotropy and orbital moments", "method": {"name": "r²SCAN with spin–orbit coupling, in the projected form, by second variation, summed by tetrahedra", "program": "dft", "known_error": "On 20 ferromagnetic metals in our tests, given their measured structures and orders, it had the measured easy direction for 16 and the anisotropy constant within a factor of two for 10, but another order can reverse its sign. r²SCAN has no unique form for spins that can tilt. On 60 random magnets with small cells, in the DFT code but with smearing, older PAW data and coarser k-meshes, the spin–orbit part in its multicollinear form, which we trust less, differed from the projected form's by a median of 21%, and had the other sign for 6. In the projected form, second variation came within 10% of self-consistent runs for 56 of the 58 of those that had both."}, "notes": ["With so heavy an element, second variation can be a third off a self-consistent result.", "The anisotropy is for 0 K, and includes the dipolar energy. We haven't tested the orbital moments against measurements.", "An element's sites are numbered as they come in the structure.", "The remaining notes are on the crystal's structure and ground state.", "r²SCAN puts the magnetic metals Cr, Fe and Co too low in energy beside many of their compounds, so one that has been made can seem unstable, most of all where that element is among its competing phases.", "r²SCAN can give a metal moments that are too large, or that the real one lacks, and can choose the wrong order."], "values": {"anisotropy_constant_MJ_per_m3": 3.26, "anisotropy_energy_meV_per_magnetic_atom": 1.4, "easy_axis": "[1 0 −0.54]", "hard_axis": "[1 0 0.85]", "direction_is_clear_of_the_k_point_error": true, "orbital_moments_μB": {"spins along [1 0 −0.54]": {"Hf1": -0.026, "Fe": 0.061}, "spins along b": {"Hf1": -0.019, "Fe": 0.066}}}, "structure": {"cell": {"a": 5.396, "b": 3.968, "c": 7.225, "beta": 115.18}, "sites": [["Hf", "2e", 0.2012, 0.25, 0.4127], ["Hf", "2e", 0.7403, 0.25, 0.9375], ["Fe", "2e", 0.1262, 0.25, 0.7867], ["Ge", "2e", 0.6321, 0.25, 0.2876]], "relaxed_in": "r²SCAN", "starting_structure": "a guess, made by putting other elements into a structure that a learned potential had relaxed, and scaling its cell"}, "ground_state": {"method": "r²SCAN", "program": "dft", "energy_above_hull_meV_per_atom": 140, "magnetic_order": "antiferromagnetic"}, "notes_on_the_results": {"notes": ["In the calculated order, spins are parallel out to 3.97 Å, and opposed in all of the Fe–Fe pairs at 4.26 Å and in all at 4.34 Å. The real crystal's pattern can be another.", "Spin–orbit coupling is added to the collinear state by second variation. In r²SCAN the spin moments within atomic spheres are Hf1 ±0.13, Fe ±2.06 μB.", "The easiest direction is [1 0 −0.54]. Spins along b cost 1.42 meV per magnetic atom more, and along [1 0 0.85], the hardest, 2.06. The barrier between the first two is K = 3.26 MJ/m³, to within about 0.13 from the k-points and how they are summed.", "In meV per magnetic atom, the energy along b less that along [1 0 −0.54] is made of +1.41 from spin–orbit coupling in second variation with smearing, +0.02 from removing the smearing and +0.00 from the dipolar fields between the atoms (without a sample's shape). Half the change in each element's spin–orbit energy is Hf +1.07, Fe +0.29, Ge +0.05. That splits what two elements cause together equally between them, and would add up to the first part if second order were exact.", "Orbital moments are means over a site's atoms, projected on orthogonalised (Löwdin) atomic orbitals, in second variation, and positive where parallel to the atom's spin.", "The dipolar part is summed over the spin density of the run without spin–orbit coupling. It leaves out each atom's field on itself, taking an atom to be all the points that lie nearest to it.", "In its projected form, r²SCAN sees the spin density only along the direction that is being tested, so a tilt of the spins away from that direction has no exchange field.", "The finest k-mesh has 2,304 points. The directions' energies are summed on it by tetrahedra, which have no smearing but converge more slowly with the k-mesh. The density, the spin and orbital moments and the elements' shares have a Gaussian smearing of 0.1 eV. The PAW data and the cutoff, of 561 eV, are the defaults of the DFT code."]}, "run_times": {"this_property": ["r²SCAN single point (8 atoms, 288 k-points, spin-polarised): 43 s on 8 vCPUs (Intel Xeon).", "NumPy and SciPy, dipolar sum over the spin density: 2 s on 8 vCPUs (Intel Xeon).", "r²SCAN single point with force-theorem magnetic anisotropy, continued from the converged state (8 atoms, 288 k-points, 2,304-point k-mesh for the non-self-consistent bands, spin-polarised): 7.5 min on 8 vCPUs (Intel Xeon).", "Together these used 66 vCPU-minutes."]}}